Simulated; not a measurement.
{"formula": "UTiNb2O10", "space_group": "Fddd", "property": "infrared spectrum", "method": {"name": "r²SCAN, from the harmonic vibrations at Γ and the Born charges", "program": "dft", "known_error": "In our tests of r²SCAN on 200 measured infrared and Raman lines of 41 crystals, half of the frequencies were within 1.6% and nine in ten within 7%, soft ones worst, but no intensity was compared with a measurement."}, "notes": ["By symmetry, the optical modes are 7Ag + 10B1g + 12B2g + 13B3g, seen in Raman spectra alone; 9B1u + 11B2u + 12B3u, seen in infrared spectra alone; and 7Au, seen in neither.", "Only a few kinds of bond are examined in naming a mode's motion, so it may also stretch others.", "The lines are at their harmonic, transverse frequencies. Stability away from Γ wasn't calculated. Intensities are areas, averaged over directions and for a mole of the formula as it's written. A relative one has the largest as 100, and is null where symmetry forbids the line. Brackets give the direction of the field that is absorbed. Only the main shares of the kinetic energy are given.", "In our test on UO₂F₂, two programs' U–O stretches differed by 5 to 7%.", "The values leave out spin–orbit coupling.", "The remaining notes are on the crystal's structure and ground state.", "Where empty 5f levels set the gap, that in r²SCAN can be far narrower than a hybrid functional's, and we haven't tested it against measurement.", "With spin–orbit coupling a gap in r²SCAN is usually too narrow, so it needn't be nearer the real one than the gap without."], "caution": "Some of these results are doubtful; see the notes after them.", "structure": {"origin_choice": 2, "cell": {"a": 7.239, "b": 12.479, "c": 16.902}, "sites": [["U", "8a", 0.125, 0.125, 0.125], ["Ti", "8b", 0.125, 0.125, 0.625], ["Nb", "16g", 0.125, 0.125, 0.4029], ["O", "16f", 0.125, 0.3289, 0.125], ["O", "16g", 0.125, 0.125, 0.0197], ["O", "16g", 0.125, 0.125, 0.5085], ["O", "32h", 0.0746, 0.2735, 0.8744]], "relaxed_in": "r²SCAN", "starting_structure": "a calculated one from the Materials Project"}, "values": {"infrared_active_lines": 32, "strongest_line_cm-1": 750, "its_intensity_km_per_mol": 3897, "total_intensity_km_per_mol": 26233, "highest_polar_longitudinal_frequency_cm-1": 1014, "lines": [{"frequency_cm-1": 50, "symmetry": "B3g", "relative_intensity": null, "raman_active": true, "kinetic_energy": "O 47%, U 42%"}, {"frequency_cm-1": 58, "symmetry": "B2g", "relative_intensity": null, "raman_active": true, "kinetic_energy": "U 56%, Nb 23%, O 17%"}, {"frequency_cm-1": 62, "symmetry": "B3g", "relative_intensity": null, "raman_active": true, "kinetic_energy": "O 54%, U 26%, Nb 16%"}, {"frequency_cm-1": 67, "symmetry": "B1g", "relative_intensity": null, "raman_active": true, "kinetic_energy": "U 66%"}, {"frequency_cm-1": 79, "symmetry": "B1u (∥ c)", "relative_intensity": 2, "raman_active": false, "kinetic_energy": "U 46%, Nb 29%"}, {"frequency_cm-1": 89, "symmetry": "B3u (∥ a)", "relative_intensity": 1, "raman_active": false, "kinetic_energy": "U 48%, Nb 31%, O 18%"}, {"frequency_cm-1": 95, "symmetry": "B2u (∥ b)", "relative_intensity": 3, "raman_active": false, "kinetic_energy": "U 45%, Nb 23%, Ti 23%"}, {"frequency_cm-1": 95, "symmetry": "B2g", "relative_intensity": null, "raman_active": true, "kinetic_energy": "Nb 35%, U 30%, Ti 23%"}, {"frequency_cm-1": 100, "symmetry": "B3g", "relative_intensity": null, "raman_active": true, "kinetic_energy": "Nb 42%, O 35%, U 19%"}, {"frequency_cm-1": 102, "symmetry": "B1g", "relative_intensity": null, "raman_active": true, "kinetic_energy": "Nb 42%, O 23%, U 19%"}, {"frequency_cm-1": 111, "symmetry": "B3u (∥ a)", "relative_intensity": 10, "raman_active": false, "kinetic_energy": "Nb 62%, Ti 29%"}, {"frequency_cm-1": 117, "symmetry": "B2g", "relative_intensity": null, "raman_active": true, "kinetic_energy": "O 93%"}, {"frequency_cm-1": 118, "symmetry": "B3g", "relative_intensity": null, "raman_active": true, "kinetic_energy": "Nb 52%, Ti 25%, O 23%"}, {"frequency_cm-1": 124, "symmetry": "B3g", "relative_intensity": null, "raman_active": true, "kinetic_energy": "O 61%, Nb 31%"}, {"frequency_cm-1": 147, "symmetry": "B2u (∥ b)", "relative_intensity": 7, "raman_active": false, "kinetic_energy": "O 95%"}, {"frequency_cm-1": 152, "symmetry": "B3u (∥ a)", "relative_intensity": 3, "raman_active": false, "kinetic_energy": "O 92%"}, {"frequency_cm-1": 182, "symmetry": "Ag", "relative_intensity": null, "raman_active": true, "kinetic_energy": "Nb 54%, O 46%"}, {"frequency_cm-1": 184, "symmetry": "B2g", "relative_intensity": null, "raman_active": true, "kinetic_energy": "O 62%, Ti 22%"}, {"frequency_cm-1": 186, "symmetry": "Au", "relative_intensity": null, "raman_active": false, "kinetic_energy": "Nb 52%, O 48%"}, {"frequency_cm-1": 186, "symmetry": "B2u (∥ b)", "relative_intensity": 83, "raman_active": false, "kinetic_energy": "O 69%"}, {"frequency_cm-1": 189, "symmetry": "B3u (∥ a)", "relative_intensity": 9, "raman_active": false, "kinetic_energy": "O 96%"}, {"frequency_cm-1": 194, "symmetry": "B3u (∥ a)", "relative_intensity": 67, "raman_active": false, "kinetic_energy": "O 72%, Nb 20%"}, {"frequency_cm-1": 195, "symmetry": "B3g", "relative_intensity": null, "raman_active": true, "kinetic_energy": "O 95%"}, {"frequency_cm-1": 198, "symmetry": "B2g", "relative_intensity": null, "raman_active": true, "kinetic_energy": "O 99%"}, {"frequency_cm-1": 202, "symmetry": "B2u (∥ b)", "relative_intensity": 4, "raman_active": false, "kinetic_energy": "O 98%"}, {"frequency_cm-1": 210, "symmetry": "B1u (∥ c)", "relative_intensity": 0, "raman_active": false, "kinetic_energy": "O 98%"}, {"frequency_cm-1": 214, "symmetry": "B3g", "relative_intensity": null, "raman_active": true, "kinetic_energy": "O 92%"}, {"frequency_cm-1": 219, "symmetry": "B1g", "relative_intensity": null, "raman_active": true, "kinetic_energy": "O 84%"}, {"frequency_cm-1": 236, "symmetry": "B2u (∥ b)", "relative_intensity": 16, "raman_active": false, "kinetic_energy": "O 92%"}, {"frequency_cm-1": 243, "symmetry": "B2g", "relative_intensity": null, "raman_active": true, "kinetic_energy": "O 99%"}, {"frequency_cm-1": 243, "symmetry": "B3u (∥ a)", "relative_intensity": 5, "raman_active": false, "kinetic_energy": "O 91%"}, {"frequency_cm-1": 245, "symmetry": "B2g", "relative_intensity": null, "raman_active": true, "kinetic_energy": "O 90%"}, {"frequency_cm-1": 245, "symmetry": "B2u (∥ b)", "relative_intensity": 0, "raman_active": false, "kinetic_energy": "O 92%"}, {"frequency_cm-1": 249, "symmetry": "B3u (∥ a)", "relative_intensity": 0, "raman_active": false, "kinetic_energy": "O 90%"}, {"frequency_cm-1": 255, "symmetry": "B3g", "relative_intensity": null, "raman_active": true, "kinetic_energy": "O 89%"}, {"frequency_cm-1": 262, "symmetry": "B1g", "relative_intensity": null, "raman_active": true, "kinetic_energy": "O 81%, Ti 18%"}, {"frequency_cm-1": 264, "symmetry": "B1u (∥ c)", "relative_intensity": 45, "raman_active": false, "kinetic_energy": "Ti 62%, O 32%"}, {"frequency_cm-1": 277, "symmetry": "B3u (∥ a)", "relative_intensity": 4, "raman_active": false, "kinetic_energy": "O 96%"}, {"frequency_cm-1": 280, "symmetry": "B1g", "relative_intensity": null, "raman_active": true, "kinetic_energy": "O 50%, Ti 38%"}, {"frequency_cm-1": 284, "symmetry": "Ag", "relative_intensity": null, "raman_active": true, "kinetic_energy": "O 80%, Nb 20%"}, {"frequency_cm-1": 286, "symmetry": "B1u (∥ c)", "relative_intensity": 14, "raman_active": false, "kinetic_energy": "O 87%"}, {"frequency_cm-1": 288, "symmetry": "B2u (∥ b)", "relative_intensity": 5, "raman_active": false, "kinetic_energy": "O 85%"}, {"frequency_cm-1": 297, "symmetry": "Au", "relative_intensity": null, "raman_active": false, "kinetic_energy": "O 83%, Nb 17%"}, {"frequency_cm-1": 297, "symmetry": "B2g", "relative_intensity": null, "raman_active": true, "kinetic_energy": "O 94%"}, {"frequency_cm-1": 299, "symmetry": "Au", "relative_intensity": null, "raman_active": false, "kinetic_energy": "O 79%, Nb 21%"}, {"frequency_cm-1": 300, "symmetry": "Ag", "relative_intensity": null, "raman_active": true, "kinetic_energy": "O 88%"}, {"frequency_cm-1": 316, "symmetry": "B3g", "relative_intensity": null, "raman_active": true, "kinetic_energy": "O 96%"}, {"frequency_cm-1": 318, "symmetry": "B3u (∥ a)", "relative_intensity": 0, "raman_active": false, "kinetic_energy": "O 97%"}, {"frequency_cm-1": 335, "symmetry": "B2u (∥ b)", "relative_intensity": 1, "raman_active": false, "kinetic_energy": "O 81%"}, {"frequency_cm-1": 357, "symmetry": "B2g", "relative_intensity": null, "raman_active": true, "kinetic_energy": "O 84%"}, {"frequency_cm-1": 365, "symmetry": "B3g", "relative_intensity": null, "raman_active": true, "kinetic_energy": "O 97%"}, {"frequency_cm-1": 372, "symmetry": "B1u (∥ c)", "relative_intensity": 1, "raman_active": false, "kinetic_energy": "O 75%, Nb 18%"}, {"frequency_cm-1": 376, "symmetry": "B2g", "relative_intensity": null, "raman_active": true, "kinetic_energy": "Nb 54%, O 30%, Ti 17%"}, {"frequency_cm-1": 381, "symmetry": "B1g", "relative_intensity": null, "raman_active": true, "kinetic_energy": "O 80%"}, {"frequency_cm-1": 382, "symmetry": "B2u (∥ b)", "relative_intensity": 28, "raman_active": false, "kinetic_energy": "Nb 52%, O 38%"}, {"frequency_cm-1": 406, "symmetry": "B3g", "relative_intensity": null, "raman_active": true, "kinetic_energy": "Ti 43%, O 34%, Nb 21%"}, {"frequency_cm-1": 409, "symmetry": "B3u (∥ a)", "relative_intensity": 93, "raman_active": false, "kinetic_energy": "Ti 41%, O 35%, Nb 22%"}, {"frequency_cm-1": 439, "symmetry": "B2u (∥ b)", "relative_intensity": 31, "raman_active": false, "kinetic_energy": "Nb 46%, Ti 28%, O 24%"}, {"frequency_cm-1": 455, "symmetry": "B2g", "relative_intensity": null, "raman_active": true, "kinetic_energy": "Nb 45%, O 27%, Ti 26%"}, {"frequency_cm-1": 511, "symmetry": "Au", "relative_intensity": null, "raman_active": false, "kinetic_energy": "O 98%"}, {"frequency_cm-1": 521, "symmetry": "Ag", "relative_intensity": null, "raman_active": true, "kinetic_energy": "O 99%"}, {"frequency_cm-1": 522, "symmetry": "B2g", "relative_intensity": null, "raman_active": true, "kinetic_energy": "O 92%", "motion": "stretches Nb–O"}, {"frequency_cm-1": 526, "symmetry": "B2u (∥ b)", "relative_intensity": 63, "raman_active": false, "kinetic_energy": "O 92%", "motion": "stretches Nb–O"}, {"frequency_cm-1": 577, "symmetry": "B3g", "relative_intensity": null, "raman_active": true, "kinetic_energy": "O 81%", "motion": "stretches Nb–O"}, {"frequency_cm-1": 581, "symmetry": "B3u (∥ a)", "relative_intensity": 30, "raman_active": false, "kinetic_energy": "O 82%", "motion": "stretches Nb–O"}, {"frequency_cm-1": 607, "symmetry": "B1g", "relative_intensity": null, "raman_active": true, "kinetic_energy": "O 100%", "motion": "stretches Nb–O"}, {"frequency_cm-1": 612, "symmetry": "B1u (∥ c)", "relative_intensity": 2, "raman_active": false, "kinetic_energy": "O 99%", "motion": "stretches Nb–O"}, {"frequency_cm-1": 667, "symmetry": "B3u (∥ a)", "relative_intensity": 10, "raman_active": false, "kinetic_energy": "O 97%", "motion": "stretches Nb–O"}, {"frequency_cm-1": 669, "symmetry": "B3g", "relative_intensity": null, "raman_active": true, "kinetic_energy": "O 97%", "motion": "stretches Nb–O"}, {"frequency_cm-1": 708, "symmetry": "Ag", "relative_intensity": null, "raman_active": true, "kinetic_energy": "O 90%", "motion": "stretches Nb–O"}, {"frequency_cm-1": 750, "symmetry": "B1u (∥ c)", "relative_intensity": 100, "raman_active": false, "kinetic_energy": "O 83%, Nb 15%", "motion": "stretches Nb–O"}, {"frequency_cm-1": 763, "symmetry": "B1g", "relative_intensity": null, "raman_active": true, "kinetic_energy": "O 82%, Nb 16%", "motion": "stretches Nb–O"}, {"frequency_cm-1": 820, "symmetry": "Au", "relative_intensity": null, "raman_active": false, "kinetic_energy": "O 100%", "motion": "stretches U–O"}, {"frequency_cm-1": 828, "symmetry": "Ag", "relative_intensity": null, "raman_active": true, "kinetic_energy": "O 100%", "motion": "stretches U–O"}, {"frequency_cm-1": 863, "symmetry": "Au", "relative_intensity": null, "raman_active": false, "kinetic_energy": "O 100%", "motion": "stretches Nb–O"}, {"frequency_cm-1": 890, "symmetry": "B1u (∥ c)", "relative_intensity": 34, "raman_active": false, "kinetic_energy": "O 89%", "motion": "stretches U–O"}, {"frequency_cm-1": 911, "symmetry": "B1g", "relative_intensity": null, "raman_active": true, "kinetic_energy": "O 89%", "motion": "stretches U–O"}, {"frequency_cm-1": 938, "symmetry": "B1g", "relative_intensity": null, "raman_active": true, "kinetic_energy": "O 97%", "motion": "stretches Nb–O"}, {"frequency_cm-1": 941, "symmetry": "B1u (∥ c)", "relative_intensity": 1, "raman_active": false, "kinetic_energy": "O 97%", "motion": "stretches Nb–O"}, {"frequency_cm-1": 956, "symmetry": "Ag", "relative_intensity": null, "raman_active": true, "kinetic_energy": "O 96%", "motion": "stretches Nb–O"}, {"frequency_cm-1": 985, "symmetry": "Au", "relative_intensity": null, "raman_active": false, "kinetic_energy": "O 92%", "motion": "stretches Nb–O"}]}, "ground_state": {"method": "r²SCAN", "program": "dft", "energy_above_hull_meV_per_atom": 0, "magnetic_order": "none"}, "notes_on_the_results": {"notes": ["The second strongest line, at 409 cm⁻¹, is 93% as strong as the strongest, so a small error could make them change places.", "The Born charges, as means over directions and each element's atoms, are 5.22 for U, 7.34 for Ti, 6.83 for Nb and −2.62 for O. A line's dipole needn't follow from the mean Born charges, since their principal values run from −5.83 to −0.65 for O."]}, "run_times": {"this_property": ["r²SCAN DFPT Γ-point phonons, permittivity and Born charges with their ground state (28 atoms, 45 k-points, 384-point k-mesh for the field's response in a reduced basis): 30 min on 16 vCPUs (AMD EPYC)."]}}